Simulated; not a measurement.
{"series": "A molecule breaks one of a surface atom's bonds (the etchant: H₂O; the proton's relay: none; the atom's end groups: F(OH); the atom's bonds to the solid: 2; the kind of bond: one to the solid)", "what_changes": "the surface and its site", "about": "These values are gathered from the members' own records, and the series may have further members that aren't given here. A pair of members is compared in the methods that have both. The methods disagree on it if two put it in opposite orders, each by more than any stated margin, and it's otherwise too close to tell if one is within that margin. Signs are counted likewise. A percentage is null where the mean size is within the margin. Agreement between methods doesn't show that they're right.", "quantities": [{"quantity": "the barrier from the lowest earlier minimum on the surface to the saddle, in eV", "methods_and_checks": ["Plane-wave PAW DFT on slabs in the DFT code, with no zero-point terms. A learned potential proposed the structures, r²SCAN+rVV10 converged them, and any other method is a single point on those. Where 17 saddles from the same search were set against experiments, mostly for small molecules on silicon and metals, r²SCAN+rVV10's energy from the gas was off by 0.38 eV on average (70% of their mean size), and too low in 16. Against seven measured activation energies of eliminations from silanes, halodisilanes and germanes in the gas, r²SCAN+rVV10 with zero-point terms was off by 0.18 eV on average (8%), and missed our mark on the changes between like reactions (0.28 eV off, or about 100% of their mean size). On those molecules ωB97M-V (7%) and CCSD(T) (5%) met our marks. The highest step of one atom's removal didn't predict the measured activation energies of eight whole etches of Si and SiO₂, and missed our mark. Three of those, all by halogens or their atoms, had a stage for which no path to a stable product was found, and the other five were off by 0.8 eV on average (about 80%). RPBE has no dispersion term, so can put a state that dispersion binds, as it does a large adsorbed molecule, far too high. The methods' agreement is therefore also counted without it. A value “on a cluster” is a hybrid's on the slab, corrected to the named method on a cluster that is cut from it, and so isn't independent of that hybrid's."], "members": [{"member": "amorphous SiO₂ with 4.1 OH per nm²; site 2; (*O)₂SiF(OH); bond to *O (a back bond)", "note": "Its own record lists a doubt.", "r²SCAN+rVV10": 1.42, "CCSD(T) on a cluster": 1.57, "HSE06-D3(BJ)": 1.48, "rev-vdW-DF2": 1.41, "RPBE": 1.59, "ωB97M-V": 1.5}, {"member": "α-quartz SiO₂(0001) with 9.7 geminal silanols per nm²; site 1; (*O)₂SiF(OH); bond to *O (a back bond)", "note": "Its own record lists a doubt.", "r²SCAN+rVV10": 1.55, "CCSD(T) on a cluster": 1.74, "HSE06-D3(BJ)": 1.64, "rev-vdW-DF2": 1.53, "RPBE": 1.84, "ωB97M-V": 1.62}], "agreement": {"margin": 0.03, "all methods but CCSD(T) on a cluster and RPBE": {"on_each_member's_sign": {"agree": 2, "disagree": 0}, "on_each_pair's_order": {"agree": 1, "disagree": 0}}, "all methods": {"on_each_member's_sign": {"agree": 2, "disagree": 0}, "on_each_pair's_order": {"agree": 1, "disagree": 0}}, "HSE06-D3(BJ) against r²SCAN+rVV10": {"on_each_member's_sign": {"agree": 2, "disagree": 0}, "on_each_pair's_order": {"agree": 1, "disagree": 0}, "mean_difference": 0.075, "mean_absolute_difference_as_percent_of_the_mean_size": 5.1, "mean_absolute_difference_in_changes_between_members_as_percent_of_their_mean_size": 23.1}, "rev-vdW-DF2 against r²SCAN+rVV10": {"on_each_member's_sign": {"agree": 2, "disagree": 0}, "on_each_pair's_order": {"agree": 1, "disagree": 0}, "mean_difference": -0.015, "mean_absolute_difference_as_percent_of_the_mean_size": 1.0, "mean_absolute_difference_in_changes_between_members_as_percent_of_their_mean_size": 7.7}, "ωB97M-V against r²SCAN+rVV10": {"on_each_member's_sign": {"agree": 2, "disagree": 0}, "on_each_pair's_order": {"agree": 1, "disagree": 0}, "mean_difference": 0.075, "mean_absolute_difference_as_percent_of_the_mean_size": 5.1, "mean_absolute_difference_in_changes_between_members_as_percent_of_their_mean_size": 7.7}, "CCSD(T) on a cluster against r²SCAN+rVV10": {"on_each_member's_sign": {"agree": 2, "disagree": 0}, "on_each_pair's_order": {"agree": 1, "disagree": 0}, "mean_difference": 0.17, "mean_absolute_difference_as_percent_of_the_mean_size": 11.4, "mean_absolute_difference_in_changes_between_members_as_percent_of_their_mean_size": 30.8}, "RPBE against r²SCAN+rVV10": {"on_each_member's_sign": {"agree": 2, "disagree": 0}, "on_each_pair's_order": {"agree": 1, "disagree": 0}, "mean_difference": 0.23, "mean_absolute_difference_as_percent_of_the_mean_size": 15.5, "mean_absolute_difference_in_changes_between_members_as_percent_of_their_mean_size": 92.3}}}, {"quantity": "the largest rise on the whole way from the reactants to the products, any desorption included, in eV", "methods_and_checks": ["Plane-wave PAW DFT on slabs in the DFT code, with no zero-point terms. A learned potential proposed the structures, r²SCAN+rVV10 converged them, and any other method is a single point on those. Where 17 saddles from the same search were set against experiments, mostly for small molecules on silicon and metals, r²SCAN+rVV10's energy from the gas was off by 0.38 eV on average (70% of their mean size), and too low in 16. Against seven measured activation energies of eliminations from silanes, halodisilanes and germanes in the gas, r²SCAN+rVV10 with zero-point terms was off by 0.18 eV on average (8%), and missed our mark on the changes between like reactions (0.28 eV off, or about 100% of their mean size). On those molecules ωB97M-V (7%) and CCSD(T) (5%) met our marks. The highest step of one atom's removal didn't predict the measured activation energies of eight whole etches of Si and SiO₂, and missed our mark. Three of those, all by halogens or their atoms, had a stage for which no path to a stable product was found, and the other five were off by 0.8 eV on average (about 80%). RPBE has no dispersion term, so can put a state that dispersion binds, as it does a large adsorbed molecule, far too high. The methods' agreement is therefore also counted without it. A value “on a cluster” is a hybrid's on the slab, corrected to the named method on a cluster that is cut from it, and so isn't independent of that hybrid's."], "members": [{"member": "amorphous SiO₂ with 4.1 OH per nm²; site 2; (*O)₂SiF(OH); bond to *O (a back bond)", "note": "Its own record lists a doubt.", "r²SCAN+rVV10": 1.42, "CCSD(T) on a cluster": 1.57, "HSE06-D3(BJ)": 1.48, "rev-vdW-DF2": 1.41, "RPBE": 1.59, "ωB97M-V": 1.5}, {"member": "α-quartz SiO₂(0001) with 9.7 geminal silanols per nm²; site 1; (*O)₂SiF(OH); bond to *O (a back bond)", "note": "Its own record lists a doubt.", "r²SCAN+rVV10": 1.55, "CCSD(T) on a cluster": 1.74, "HSE06-D3(BJ)": 1.64, "rev-vdW-DF2": 1.53, "RPBE": 1.84, "ωB97M-V": 1.62}], "agreement": {"margin": 0.03, "all methods but CCSD(T) on a cluster and RPBE": {"on_each_member's_sign": {"agree": 2, "disagree": 0}, "on_each_pair's_order": {"agree": 1, "disagree": 0}}, "all methods": {"on_each_member's_sign": {"agree": 2, "disagree": 0}, "on_each_pair's_order": {"agree": 1, "disagree": 0}}, "HSE06-D3(BJ) against r²SCAN+rVV10": {"on_each_member's_sign": {"agree": 2, "disagree": 0}, "on_each_pair's_order": {"agree": 1, "disagree": 0}, "mean_difference": 0.075, "mean_absolute_difference_as_percent_of_the_mean_size": 5.1, "mean_absolute_difference_in_changes_between_members_as_percent_of_their_mean_size": 23.1}, "rev-vdW-DF2 against r²SCAN+rVV10": {"on_each_member's_sign": {"agree": 2, "disagree": 0}, "on_each_pair's_order": {"agree": 1, "disagree": 0}, "mean_difference": -0.015, "mean_absolute_difference_as_percent_of_the_mean_size": 1.0, "mean_absolute_difference_in_changes_between_members_as_percent_of_their_mean_size": 7.7}, "ωB97M-V against r²SCAN+rVV10": {"on_each_member's_sign": {"agree": 2, "disagree": 0}, "on_each_pair's_order": {"agree": 1, "disagree": 0}, "mean_difference": 0.075, "mean_absolute_difference_as_percent_of_the_mean_size": 5.1, "mean_absolute_difference_in_changes_between_members_as_percent_of_their_mean_size": 7.7}, "CCSD(T) on a cluster against r²SCAN+rVV10": {"on_each_member's_sign": {"agree": 2, "disagree": 0}, "on_each_pair's_order": {"agree": 1, "disagree": 0}, "mean_difference": 0.17, "mean_absolute_difference_as_percent_of_the_mean_size": 11.4, "mean_absolute_difference_in_changes_between_members_as_percent_of_their_mean_size": 30.8}, "RPBE against r²SCAN+rVV10": {"on_each_member's_sign": {"agree": 2, "disagree": 0}, "on_each_pair's_order": {"agree": 1, "disagree": 0}, "mean_difference": 0.23, "mean_absolute_difference_as_percent_of_the_mean_size": 15.5, "mean_absolute_difference_in_changes_between_members_as_percent_of_their_mean_size": 92.3}}}, {"quantity": "the saddle's energy from the gas, in eV", "methods_and_checks": ["Plane-wave PAW DFT on slabs in the DFT code, with no zero-point terms. A learned potential proposed the structures, r²SCAN+rVV10 converged them, and any other method is a single point on those. Where 17 saddles from the same search were set against experiments, mostly for small molecules on silicon and metals, r²SCAN+rVV10's energy from the gas was off by 0.38 eV on average (70% of their mean size), and too low in 16. Against seven measured activation energies of eliminations from silanes, halodisilanes and germanes in the gas, r²SCAN+rVV10 with zero-point terms was off by 0.18 eV on average (8%), and missed our mark on the changes between like reactions (0.28 eV off, or about 100% of their mean size). On those molecules ωB97M-V (7%) and CCSD(T) (5%) met our marks. The highest step of one atom's removal didn't predict the measured activation energies of eight whole etches of Si and SiO₂, and missed our mark. Three of those, all by halogens or their atoms, had a stage for which no path to a stable product was found, and the other five were off by 0.8 eV on average (about 80%). RPBE has no dispersion term, so can put a state that dispersion binds, as it does a large adsorbed molecule, far too high. The methods' agreement is therefore also counted without it. A value “on a cluster” is a hybrid's on the slab, corrected to the named method on a cluster that is cut from it, and so isn't independent of that hybrid's."], "members": [{"member": "amorphous SiO₂ with 4.1 OH per nm²; site 2; (*O)₂SiF(OH); bond to *O (a back bond)", "note": "Its own record lists a doubt.", "r²SCAN+rVV10": 0.6, "CCSD(T) on a cluster": 0.83, "HSE06-D3(BJ)": 0.76, "rev-vdW-DF2": 0.69, "RPBE": 1.3, "ωB97M-V": 0.73}, {"member": "α-quartz SiO₂(0001) with 9.7 geminal silanols per nm²; site 1; (*O)₂SiF(OH); bond to *O (a back bond)", "note": "Its own record lists a doubt.", "r²SCAN+rVV10": 0.98, "CCSD(T) on a cluster": 1.22, "HSE06-D3(BJ)": 1.12, "rev-vdW-DF2": 1.03, "RPBE": 1.63, "ωB97M-V": 1.1}], "agreement": {"margin": 0.03, "all methods but CCSD(T) on a cluster and RPBE": {"on_each_member's_sign": {"agree": 2, "disagree": 0}, "on_each_pair's_order": {"agree": 1, "disagree": 0}}, "all methods": {"on_each_member's_sign": {"agree": 2, "disagree": 0}, "on_each_pair's_order": {"agree": 1, "disagree": 0}}, "HSE06-D3(BJ) against r²SCAN+rVV10": {"on_each_member's_sign": {"agree": 2, "disagree": 0}, "on_each_pair's_order": {"agree": 1, "disagree": 0}, "mean_difference": 0.15, "mean_absolute_difference_as_percent_of_the_mean_size": 19.0, "mean_absolute_difference_in_changes_between_members_as_percent_of_their_mean_size": 5.3}, "rev-vdW-DF2 against r²SCAN+rVV10": {"on_each_member's_sign": {"agree": 2, "disagree": 0}, "on_each_pair's_order": {"agree": 1, "disagree": 0}, "mean_difference": 0.07, "mean_absolute_difference_as_percent_of_the_mean_size": 8.9, "mean_absolute_difference_in_changes_between_members_as_percent_of_their_mean_size": 10.5}, "ωB97M-V against r²SCAN+rVV10": {"on_each_member's_sign": {"agree": 2, "disagree": 0}, "on_each_pair's_order": {"agree": 1, "disagree": 0}, "mean_difference": 0.125, "mean_absolute_difference_as_percent_of_the_mean_size": 15.8, "mean_absolute_difference_in_changes_between_members_as_percent_of_their_mean_size": 2.6}, "CCSD(T) on a cluster against r²SCAN+rVV10": {"on_each_member's_sign": {"agree": 2, "disagree": 0}, "on_each_pair's_order": {"agree": 1, "disagree": 0}, "mean_difference": 0.235, "mean_absolute_difference_as_percent_of_the_mean_size": 29.7, "mean_absolute_difference_in_changes_between_members_as_percent_of_their_mean_size": 2.6}, "RPBE against r²SCAN+rVV10": {"on_each_member's_sign": {"agree": 2, "disagree": 0}, "on_each_pair's_order": {"agree": 1, "disagree": 0}, "mean_difference": 0.675, "mean_absolute_difference_as_percent_of_the_mean_size": 85.4, "mean_absolute_difference_in_changes_between_members_as_percent_of_their_mean_size": 13.2}}}, {"quantity": "the adsorption energy, in eV", "methods_and_checks": ["Plane-wave PAW DFT on slabs in the DFT code, with no zero-point terms. A learned potential proposed the structures, r²SCAN+rVV10 converged them, and any other method is a single point on those. Where 17 saddles from the same search were set against experiments, mostly for small molecules on silicon and metals, r²SCAN+rVV10's energy from the gas was off by 0.38 eV on average (70% of their mean size), and too low in 16. Against seven measured activation energies of eliminations from silanes, halodisilanes and germanes in the gas, r²SCAN+rVV10 with zero-point terms was off by 0.18 eV on average (8%), and missed our mark on the changes between like reactions (0.28 eV off, or about 100% of their mean size). On those molecules ωB97M-V (7%) and CCSD(T) (5%) met our marks. The highest step of one atom's removal didn't predict the measured activation energies of eight whole etches of Si and SiO₂, and missed our mark. Three of those, all by halogens or their atoms, had a stage for which no path to a stable product was found, and the other five were off by 0.8 eV on average (about 80%). RPBE has no dispersion term, so can put a state that dispersion binds, as it does a large adsorbed molecule, far too high. The methods' agreement is therefore also counted without it. A value “on a cluster” is a hybrid's on the slab, corrected to the named method on a cluster that is cut from it, and so isn't independent of that hybrid's."], "members": [{"member": "amorphous SiO₂ with 4.1 OH per nm²; site 2; (*O)₂SiF(OH); bond to *O (a back bond)", "note": "Its own record lists a doubt.", "CCSD(T) on a cluster": -0.75, "HSE06-D3(BJ)": -0.72, "rev-vdW-DF2": -0.73, "RPBE": -0.29, "ωB97M-V": -0.77}, {"member": "α-quartz SiO₂(0001) with 9.7 geminal silanols per nm²; site 1; (*O)₂SiF(OH); bond to *O (a back bond)", "note": "Its own record lists a doubt.", "CCSD(T) on a cluster": -0.52, "HSE06-D3(BJ)": -0.52, "rev-vdW-DF2": -0.5, "RPBE": -0.21, "ωB97M-V": -0.51}]}, {"quantity": "the reaction energy, in eV", "methods_and_checks": ["Plane-wave PAW DFT on slabs in the DFT code, with no zero-point terms. A learned potential proposed the structures, r²SCAN+rVV10 converged them, and any other method is a single point on those. Where 17 saddles from the same search were set against experiments, mostly for small molecules on silicon and metals, r²SCAN+rVV10's energy from the gas was off by 0.38 eV on average (70% of their mean size), and too low in 16. Against seven measured activation energies of eliminations from silanes, halodisilanes and germanes in the gas, r²SCAN+rVV10 with zero-point terms was off by 0.18 eV on average (8%), and missed our mark on the changes between like reactions (0.28 eV off, or about 100% of their mean size). On those molecules ωB97M-V (7%) and CCSD(T) (5%) met our marks. The highest step of one atom's removal didn't predict the measured activation energies of eight whole etches of Si and SiO₂, and missed our mark. Three of those, all by halogens or their atoms, had a stage for which no path to a stable product was found, and the other five were off by 0.8 eV on average (about 80%). RPBE has no dispersion term, so can put a state that dispersion binds, as it does a large adsorbed molecule, far too high. The methods' agreement is therefore also counted without it. A value “on a cluster” is a hybrid's on the slab, corrected to the named method on a cluster that is cut from it, and so isn't independent of that hybrid's."], "members": [{"member": "amorphous SiO₂ with 4.1 OH per nm²; site 2; (*O)₂SiF(OH); bond to *O (a back bond)", "note": "Its own record lists a doubt. It's to the lowest product found, which is at another bond or site than the path. The path's own is -0.16 eV in r²SCAN+rVV10.", "r²SCAN+rVV10": -0.52, "CCSD(T) on a cluster": -0.45, "HSE06-D3(BJ)": -0.47, "rev-vdW-DF2": -0.54, "RPBE": -0.37, "ωB97M-V": -0.47}, {"member": "α-quartz SiO₂(0001) with 9.7 geminal silanols per nm²; site 1; (*O)₂SiF(OH); bond to *O (a back bond)", "note": "Its own record lists a doubt. It's to the lowest product found. The path's own is -0.12 eV in r²SCAN+rVV10.", "r²SCAN+rVV10": -0.21, "CCSD(T) on a cluster": -0.09, "HSE06-D3(BJ)": -0.08, "rev-vdW-DF2": -0.12, "RPBE": 0.25, "ωB97M-V": -0.14}], "agreement": {"margin": 0.03, "all methods but CCSD(T) on a cluster and RPBE": {"on_each_member's_sign": {"agree": 2, "disagree": 0}, "on_each_pair's_order": {"agree": 1, "disagree": 0}}, "all methods": {"on_each_member's_sign": {"agree": 1, "disagree": 1}, "on_each_pair's_order": {"agree": 1, "disagree": 0}}, "HSE06-D3(BJ) against r²SCAN+rVV10": {"on_each_member's_sign": {"agree": 2, "disagree": 0}, "on_each_pair's_order": {"agree": 1, "disagree": 0}, "mean_difference": 0.09, "mean_absolute_difference_as_percent_of_the_mean_size": 24.7, "mean_absolute_difference_in_changes_between_members_as_percent_of_their_mean_size": 25.8}, "rev-vdW-DF2 against r²SCAN+rVV10": {"on_each_member's_sign": {"agree": 2, "disagree": 0}, "on_each_pair's_order": {"agree": 1, "disagree": 0}, "mean_difference": 0.035, "mean_absolute_difference_as_percent_of_the_mean_size": 15.1, "mean_absolute_difference_in_changes_between_members_as_percent_of_their_mean_size": 35.5}, "ωB97M-V against r²SCAN+rVV10": {"on_each_member's_sign": {"agree": 2, "disagree": 0}, "on_each_pair's_order": {"agree": 1, "disagree": 0}, "mean_difference": 0.06, "mean_absolute_difference_as_percent_of_the_mean_size": 16.4, "mean_absolute_difference_in_changes_between_members_as_percent_of_their_mean_size": 6.5}, "CCSD(T) on a cluster against r²SCAN+rVV10": {"on_each_member's_sign": {"agree": 2, "disagree": 0}, "on_each_pair's_order": {"agree": 1, "disagree": 0}, "mean_difference": 0.095, "mean_absolute_difference_as_percent_of_the_mean_size": 26.0, "mean_absolute_difference_in_changes_between_members_as_percent_of_their_mean_size": 16.1}, "RPBE against r²SCAN+rVV10": {"on_each_member's_sign": {"agree": 1, "disagree": 1}, "on_each_pair's_order": {"agree": 1, "disagree": 0}, "mean_difference": 0.305, "mean_absolute_difference_as_percent_of_the_mean_size": 83.6, "mean_absolute_difference_in_changes_between_members_as_percent_of_their_mean_size": 100.0}}}]}